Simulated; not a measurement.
{"formula": "Sc6GaAl2", "space_group": "P4_2/mnm", "property": "relaxed structure and formation energy", "method": {"name": "r²SCAN", "program": "dft", "known_error": "On alloys and other crystals with few anions or none in our tests, it missed measured formation enthalpies by 0.05 eV per atom and volumes by 1.5% on average. Its competing phases and elements may have used any of our builds. Put on one zero, their energies agreed within 0.13 meV per atom in nine of ten, but about one magnetic run in fifty ended in another state."}, "notes": ["A learned potential took the relaxation's first steps, and DFT finished it. No distortion of lower symmetry was looked for, except any that an order of spins or orbitals brings, so the crystal may be unstable against one.", "The hull is built from a list of measured and predicted phases of these elements, in the same method. Most of those were relaxed by a learned potential and then loosely by DFT, which in a few left the potential's cell as it was.", "In our tests the cohesive energies of 22 transition metals missed by 0.4 eV per atom on average, and a compound carries its elements' errors in proportion.", "The states at the Fermi level are averaged over about 0.1 eV.", "A label such as Sc1 counts that element's sites, in the structure's order.", "The formation energy is relative to hcp Sc (ferromagnetic in r²SCAN, unlike the real metal; the moments lower that metal by about 40 meV per Sc atom), α-Ga and fcc Al.", "Our list of phases has no other structure of this formula, so none was compared."], "caution": "Some of these results are doubtful; see the notes after them.", "structure": {"cell": {"a": 9.1, "c": 4.614}, "sites": [["Sc", "4f", 0.3724, 0.3724, 0], ["Sc", "8i", 0.0237, 0.3122, 0], ["Ga", "2a", 0, 0, 0], ["Al", "4g", 0.2983, 0.7017, 0]], "relaxed_in": "r²SCAN", "before_relaxation": {"source": "a calculated one from the Alexandria database", "space_group": "P4_2/mnm", "cell": {"a": 9.113, "c": 4.602}, "sites": [["Sc", "4f", 0.3708, 0.3708, 0], ["Sc", "8i", 0.0222, 0.3144, 0], ["Ga", "2a", 0, 0, 0], ["Al", "4g", 0.3004, 0.6996, 0]]}}, "values": {"formation_energy_eV_per_atom": -0.367, "energy_above_hull_meV_per_atom": 65, "cohesive_energy_eV_per_atom": 4.17, "band_gap_eV": 0.0, "states_at_fermi_level_per_eV_per_atom": 0.71, "unenhanced_sommerfeld_coefficient_mJ_per_K2_per_mol_of_atoms": 1.67, "density_g_per_cm3": 3.42, "volume_Å3_per_atom": 21.23, "magnetic_order": "antiferromagnetic", "kind_of_order_is_decided_in_this_method": false, "net_moment_μB_per_formula_unit": 0.0, "dimensions_of_bonding": 3, "is_polar": false, "nearest_neighbours_Å": {"Sc–Ga": 2.83, "Sc–Al": 2.93}, "neighbours": {"Sc1": "2 Ga at 2.83 Å, 4 Al (2 at 3.07 and 2 at 3.19 Å) and 7 Sc (4 at 3.17, 2 at 3.22 and 1 at 3.28 Å)", "Sc2": "1 Ga at 2.85 Å, 3 Al (1 at 2.93 and 2 at 2.99 Å) and 8 Sc at 3.17 to 3.45 Å", "Ga": "8 Sc (4 at 2.83 and 4 at 2.85 Å) [cube]", "Al": "10 Sc at 2.93 to 3.19 Å"}, "shortest_distances_of_other_pairs_Å": {"Ga–Al": 3.47}, "lowest_mixture_of_other_formulas": [{"formula": "Sc2Al", "space_group": "P6_3/mmc", "share_of_atoms": 0.5, "formation_energy_eV_per_atom": -0.376, "structure_is_from": "the Materials Project"}, {"formula": "Sc3Ga2", "space_group": "I4/mcm", "share_of_atoms": 0.278, "formation_energy_eV_per_atom": -0.643, "structure_is_from": "the Materials Project"}, {"formula": "Sc3Al", "space_group": "P6_3/mmc", "share_of_atoms": 0.222, "formation_energy_eV_per_atom": -0.295, "structure_is_from": "the Materials Project"}], "energy_above_that_mixture_meV_per_atom": 65}, "notes_on_the_results": {"notes": ["The magnetic order is undecided, since the lowest states are too close to rank with confidence. DFT often gives a metal weak moments that the real one lacks, so this one's may not be real."]}, "run_times": {"relaxation_and_ground_state": ["The learned potential PET-MAD, first guess at the structure, which DFT may not use (18 atoms): 14 s on 4 vCPUs (AMD EPYC).", "r²SCAN single point, 4 runs (18 atoms): from 18 s (108 k-points, light settings) to 56 s (24 k-points, spin-polarised) on 4 vCPUs (Intel Xeon), summing to 2.2 min.", "r²SCAN single point, 10 runs (spin-polarised): from 12 s (18 atoms, 108 k-points, light settings) to 3.1 min (36 atoms, 81 k-points, light settings) on 16 vCPUs, summing to 9.3 min.", "r²SCAN relaxation (18 atoms, 108 k-points, 6 steps): 10 s on 16 vCPUs (AMD EPYC).", "r²SCAN single point with band energies (18 atoms, 224 k-points, bands at 129 k-points, spin-polarised): 2.5 min on 16 vCPUs (Intel Xeon).", "Together these used 3.4 vCPU-hours."]}}